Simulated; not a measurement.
{"formula": "K2TiF6", "space_group": "Fm-3m", "property": "orbital make-up of the electronic states", "method": {"name": "r²SCAN, with Löwdin's projections of the states", "program": "our DFT code", "known_error": "In our tests on 61 crystals, our DFT code and VASP agreed within 0.05 eV on a centre and 1 point on a share nine times in ten, but another choice of orbitals often changes a share by 10 to 60% of itself, and typically moves a centre by 0.1 eV, or by 0.3 for an early metal's d and 0.7 for a metal's p."}, "notes": ["Our DFT code projects the states on free atoms' orbitals, made orthogonal by Löwdin's method, and our own script averages over energy, so counts and shares are approximate.", "A shell's centre is the mean energy of the middle 80% of its filled states, over all its element's atoms, and its marks are the means around their 10% and 90% points. Its count includes its share of the bonds, so a formally empty shell has one too.", "What a shell has below the lowest energy that is counted, as in the 2s bands of N, O and F, is left out, so its count can be short.", "Energies are from the valence-band top, and states are counted down to −12 eV, or −17 for K 3p. A shell may have gaps between its marks, so its centre is a mean and needn't be a level. Weight in a distant band can pull a mark far out, and the centre too.", "The shares of the highest filled and the lowest empty state are means over any states that are degenerate with them. Those within 0.3 eV can differ, since a flatter band nearby can outweigh that state.", "The rest of the states lies in shells that aren't named, such as most elements' outer s, or in no orbital, as between the atoms. Most metals' empty p shells aren't projected on, so their neighbours' counts and shares take in part of that weight.", "The remaining notes are on the crystal's structure and ground state.", "The gap of a halide in r²SCAN is typically 25 to 35% too narrow, by our tests."], "structure": {"cell": {"a": 8.245}, "sites": [["K", "8c", 0.25, 0.25, 0.25], ["Ti", "4a", 0, 0, 0], ["F", "24e", 0.2265, 0, 0]], "relaxed_in": "r²SCAN", "starting_structure": "a calculated one from the Materials Cloud three-dimensional crystals database, as copied in the data set Massive Atomic Diversity"}, "values": {"filled_shells": {"K 3p": {"electrons_per_atom": 6.0, "centre_eV": -9.14, "lower_mark_eV": -9.2, "upper_mark_eV": -9.1}, "Ti 3d": {"electrons_per_atom": 1.8, "centre_eV": -2.31, "lower_mark_eV": -2.6, "upper_mark_eV": -2.1}, "F 2p": {"electrons_per_atom": 5.6, "centre_eV": -1.14, "lower_mark_eV": -2.4, "upper_mark_eV": -0.2}}, "shares_within_0.3_eV_of_the_valence_band_top_percent": {"F 2p": 99}, "shares_within_0.3_eV_of_the_conduction_band_bottom_percent": {"Ti 3d": 81, "F 2p": 16, "the rest": 3}, "shares_of_the_highest_filled_state_percent": {"F 2p": 100}, "shares_of_the_lowest_empty_state_percent": {"Ti 3d": 81, "F 2p": 14, "the rest": 4}}, "ground_state": {"method": "r²SCAN", "program": "our DFT code", "energy_above_hull_meV_per_atom": 30, "magnetic_order": "none"}, "notes_on_the_results": {"notes": ["The highest energy at which K 3p holds most of the states is −9.06 eV, and the next band begins 6.30 eV above that.", "The remaining notes are on the crystal's structure and ground state.", "The crystal lies 30 meV per atom above another structure of this formula, a measured one (COD 2310962) in space group P-3m1."]}, "run_times": {"this_property": ["Our DFT code, r²SCAN single point with density of states (9 atoms, 6×6×6 k-mesh, 12×12×12 k-mesh for the density of states): 7 s on 16 vCPUs (AMD EPYC)."]}}